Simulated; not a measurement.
{"formula": "VIr", "space_group": "P4/mmm", "property": "lattice thermal conductivity", "of": {"temperature_K": 300}, "method": {"name": "harmonic phonons by finite displacements in r²SCAN", "program": "Our DFT code for the forces and phonopy 4.13 for the interpolation, with our own scripts for the force constants and sums", "known_error": "In our tests of r²SCAN, 11 of 136 crystals with a measured structure had an imaginary mode, and in 7 crystals whose lowest mode was at 20i to 73i cm⁻¹, VASP's lay within 9 cm⁻¹ of it."}, "notes": ["The electrons are smeared by 0.15 eV, which weakens any anomaly that comes from the Fermi surface.", "The modes are counted in a larger cell than the crystal's primitive one, and each wave holds several of the crystal's own. So Γ, the zone's boundary and a wave that doubles the cell are here the larger cell's, and no frequency counts as the crystal's value at one of those.", "The k-points can move a metal's low modes far: in our tests a denser mesh raised one by half in one metal, and made a large imaginary one real in another.", "The spectrum is that of this magnetic state, and weak moments that the real metal lacks could hide an instability.", "Wavevectors q are in the reciprocal axes of the conventional cell.", "The values leave out spin–orbit coupling.", "The remaining notes are on the crystal's structure and ground state.", "A real form can lie above another if it is made at high pressure or temperature. DFT can also misrank two forms, as r²SCAN puts rutile above anatase, and hcp Co above bcc.", "r²SCAN can give a metal moments that are too large, or that the real one lacks, and can choose the wrong order."], "caution": "Some of these results are doubtful; see the notes after them.", "structure": {"cell": {"a": 2.751, "c": 3.626}, "sites": [["V", "1a", 0, 0, 0], ["Ir", "1d", 0.5, 0.5, 0.5]], "relaxed_in": "r²SCAN", "starting_structure": "a calculated one from the Materials Project"}, "values": {"conductivity_W_per_m_K": null}, "ground_state": {"method": "r²SCAN", "program": "our DFT code", "energy_above_hull_meV_per_atom": 42, "magnetic_order": "antiferromagnetic"}, "notes_on_the_results": {"notes": ["No conductivity was calculated, since the Boltzmann equation needs every phonon to be real.", "The imaginary modes weren't calculated again with more k-points, although too few can make one where the bands are steep.", "There are imaginary modes at 2 of the 8 wavevectors that were calculated. The lowest calculated mode is 72i cm⁻¹ at q = (1/4, 1/4, 1/2). It has 58% of its kinetic energy on Ir and 42% on V. V moves furthest. So in r²SCAN the crystal would distort at 0 K, but that functional can invent such a mode in a magnetic metal. In our test it gave a stable ferromagnet (hcp Co) a mode of about 250i cm⁻¹ in two codes, where PBEsol has a real one at 266 cm⁻¹.", "The remaining notes are on the crystal's structure and ground state.", "The crystal lies 42 meV per atom above another structure of this formula, a measured one (COD 2310206) in space group Cmmm.", "In its magnetic order, a distortion shifts atoms by up to 0.02 Å, which is averaged out in the structure that is given."]}, "run_times": {"this_property": ["Our DFT code, r²SCAN single point, 19 runs (spin-polarised): from 20 s (8 atoms, 1,280 k-points) to 4.1 min (16 atoms, 640 k-points) on 16 vCPUs (AMD EPYC), summing to 37 min.", "phonopy, phonon spectrum and thermal properties from given force constants (4 atoms): 1 s on 4 vCPUs (Intel Xeon).", "phonopy, phonon density of states from given force constants (4 atoms): 1 s on 4 vCPUs (Intel Xeon).", "Together these used 9.7 vCPU-hours."]}}